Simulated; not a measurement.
{"formula": "ZnCoAl4O8", "space_group": "F-43m", "property": "infrared spectrum", "method": {"name": "r²SCAN+U (U = 2.3 eV on Co), from the harmonic vibrations at Γ and the Born charges, with those charges from Berry phases, and with the electronic permittivity in HSE06", "program": "dft", "known_error": "In our tests of r²SCAN on 200 measured infrared and Raman lines of 41 crystals, half of the frequencies were within 1.6% and nine in ten within 7%, soft ones worst, but no intensity was compared with a measurement; none of those tests was on a magnet."}, "notes": ["By symmetry, the optical modes are 3A1 + 3E, seen in Raman spectra alone; 7T2, seen in both Raman and infrared spectra; and 3T1, seen in neither.", "Only a few kinds of bond are examined in naming a mode's motion, so it may also stretch others.", "The magnetic order has less symmetry than the atoms, and the modes are averaged over its domains, so any splitting that it causes is left out.", "The lines are at their harmonic, transverse frequencies. Stability away from Γ wasn't calculated. Intensities are areas, averaged over directions and for a mole of the formula as it's written. A relative one has the largest as 100, and is null where symmetry forbids the line. Only the main shares of the kinetic energy are given.", "The remaining notes are on the crystal's structure and ground state.", "In our tests on oxides, the gap in r²SCAN with a U missed measured ones by 0.5 eV on average, and was about as often too wide as too narrow.", "r²SCAN+U can choose the wrong magnetic order, or give one to a crystal that really has none."], "caution": "Some of these results are doubtful; see the notes after them.", "structure": {"cell": {"a": 8.093}, "sites": [["Zn", "4a", 0, 0, 0], ["Co", "4c", 0.25, 0.25, 0.25], ["Al", "16e", 0.6249, 0.6249, 0.6249], ["O", "16e", 0.3896, 0.3896, 0.3896], ["O", "16e", 0.8608, 0.8608, 0.8608]], "relaxed_in": "r²SCAN+U (U = 2.3 eV on Co)", "starting_structure": "a calculated one, made by putting other elements into a structure from the Materials Project or the Crystallography Open Database and relaxing it with the learned potential PET-OMat"}, "values": {"infrared_active_lines": 7, "strongest_line_cm-1": 481, "its_intensity_km_per_mol": 5975, "total_intensity_km_per_mol": 10135, "highest_polar_longitudinal_frequency_cm-1": 834, "lines": [{"frequency_cm-1": 198, "symmetry": "T2", "relative_intensity": 0, "raman_active": true, "kinetic_energy": "Zn 63%, Co 27%"}, {"frequency_cm-1": 231, "symmetry": "T2", "relative_intensity": 4, "raman_active": true, "kinetic_energy": "Co 46%, O 22%, Al 21%"}, {"frequency_cm-1": 257, "symmetry": "T1", "relative_intensity": null, "raman_active": false, "kinetic_energy": "Al 79%, O 21%"}, {"frequency_cm-1": 356, "symmetry": "T1", "relative_intensity": null, "raman_active": false, "kinetic_energy": "O 100%"}, {"frequency_cm-1": 395, "symmetry": "E", "relative_intensity": null, "raman_active": true, "kinetic_energy": "Al 98%"}, {"frequency_cm-1": 419, "symmetry": "E", "relative_intensity": null, "raman_active": true, "kinetic_energy": "O 98%"}, {"frequency_cm-1": 466, "symmetry": "T1", "relative_intensity": null, "raman_active": false, "kinetic_energy": "O 79%, Al 21%", "motion": "stretches Al–O"}, {"frequency_cm-1": 481, "symmetry": "T2", "relative_intensity": 100, "raman_active": true, "kinetic_energy": "Al 58%, O 39%", "motion": "stretches Al–O"}, {"frequency_cm-1": 511, "symmetry": "T2", "relative_intensity": 9, "raman_active": true, "kinetic_energy": "O 91%"}, {"frequency_cm-1": 551, "symmetry": "T2", "relative_intensity": 20, "raman_active": true, "kinetic_energy": "Al 47%, O 46%"}, {"frequency_cm-1": 599, "symmetry": "E", "relative_intensity": null, "raman_active": true, "kinetic_energy": "O 100%", "motion": "stretches Al–O"}, {"frequency_cm-1": 649, "symmetry": "T2", "relative_intensity": 34, "raman_active": true, "kinetic_energy": "O 61%, Al 39%", "motion": "stretches Al–O"}, {"frequency_cm-1": 658, "symmetry": "T2", "relative_intensity": 1, "raman_active": true, "kinetic_energy": "O 98%"}, {"frequency_cm-1": 667, "symmetry": "A1", "relative_intensity": null, "raman_active": true, "kinetic_energy": "Al 100%", "motion": "stretches Al–O"}, {"frequency_cm-1": 767, "symmetry": "A1", "relative_intensity": null, "raman_active": true, "kinetic_energy": "O 100%", "motion": "stretches Zn–O and Al–O"}, {"frequency_cm-1": 786, "symmetry": "A1", "relative_intensity": null, "raman_active": true, "kinetic_energy": "O 100%"}]}, "ground_state": {"method": "r²SCAN+U", "program": "dft", "energy_above_hull_meV_per_atom": 1, "magnetic_order": "antiferromagnetic"}, "notes_on_the_results": {"notes": ["Those differ slightly, which adds to the error of any difference between the runs, and can by itself fail a check.", "The field's k-mesh was a little too coarse. So HSE06's response is corrected by half of the change that PBEsol+U shows from that mesh to a converged one, since HSE06's electronic permittivity changed by about that share in our tests. Uncorrected, the mean electronic permittivity is 3.19. In our tests HSE06's electronic permittivity was 5% below the measured one in MnO, and 7 to 25% below PBEsol+U's in four oxides.", "The Born charges, as means over directions and each element's atoms, are 2.07 for Zn, 2.09 for Co, 2.96 for Al and −2.00 for O. A flat surface's strongest phonon polariton, at which the permittivity is −1, lies at 780 cm⁻¹, and most of its motion is that of lines of higher frequency than the one at 481 cm⁻¹."]}, "run_times": {"this_property": ["r²SCAN+U finite-difference Γ-point phonons with their ground state (28 atoms, 36 k-points, spin-polarised): 5.5 min on 16 vCPUs (AMD EPYC).", "r²SCAN+U single point with Berry-phase polarisation, 3 runs (28 atoms, 48 k-points, spin-polarised): 23 to 41 s each on 4 vCPUs (AMD EPYC), summing to 97 s.", "r²SCAN+U single point with Berry-phase polarisation, 14 runs (28 atoms, 48 k-points, spin-polarised): 12 to 21 s each on 16 vCPUs (AMD EPYC), summing to 4.0 min.", "HSE06 single point (28 atoms, 8 k-points, spin-polarised): 72 s on 16 vCPUs (AMD EPYC).", "HSE06 DFPT permittivity and Born charges with their ground state (28 atoms, 8 k-points, spin-polarised): 11 min on 16 vCPUs (AMD EPYC).", "PBEsol+U single point, 2 runs (28 atoms, 36 k-points, spin-polarised): 19 to 22 s each on 4 vCPUs (Intel Xeon).", "PBEsol+U search for the lowest filling of the orbitals (28 atoms, 8 k-points, spin-polarised, light settings): 24 s on 4 vCPUs (AMD EPYC 7R43).", "PBEsol+U single point (28 atoms, 150 k-points, spin-polarised): 24 s on 4 vCPUs (AMD EPYC).", "PBEsol+U single point with band energies, 3 runs (28 atoms, 150 k-points, spin-polarised): from 16 s (bands at 12 k-points) to 44 s (bands at 66 k-points) on 16 vCPUs (AMD EPYC), summing to 77 s.", "PBEsol+U DFPT permittivity and Born charges with their ground state (28 atoms, 8 k-points, spin-polarised): 90 s on 4 vCPUs (AMD EPYC).", "PBEsol+U DFPT permittivity and Born charges with their ground state (28 atoms, 36 k-points, further k-points of its own for the field's response, spin-polarised): 23 s on 16 vCPUs (AMD EPYC).", "Together these used 6.5 vCPU-hours."]}}